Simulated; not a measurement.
{"property": "XPS core-level shifts at a defect", "host": "β-Ga₂O₃", "formula": "Ga2O3", "space_group": "C2/m", "defect": "S on a site of O next to S on a site of O", "symbol": "S_O–S_O(+2)", "charge": 2, "series": ["Core-level shifts of S in β-Ga₂O₃", "Core-level shifts of the host's atoms around a guest on a site of O next to S on a site of O in β-Ga₂O₃"], "method": "Every value is calculated by DFT, and not measured, in the plane-wave PAW program VASP 6.6.1. The cell has 170 sites, on a lattice from r²SCAN in our DFT code, with one mean-value k-point, a cutoff of 410 eV, a finer grid for the density than usual and the PAW files Ga_d_GW, O and S_GW. The start is the lowest state of this charge in an earlier search of many sites, shapes and spins, in r²SCAN and HSE06. Its relaxation is in the meta-GGA r²SCAN, as a closed shell. That state's bonds, charges and core levels are used to choose at most three atoms, within 5.5 Å of the defect. On that structure, r²SCAN, the screened hybrid HSE06 and the GGA PBEsol give each one's binding energy as the difference of two total energies (ΔSCF), without and with a whole core hole. Its electron leaves the cell, the valence electrons relax, and the atoms and the other core electrons are held. The hole has no spin, and there is no spin–orbit coupling. Such an energy holds a constant of the PAW file, so only its shift is given, from a reference in the same supercell. Our own code aligns each cell with the perfect one by its far atoms' core levels, and takes out the potential of a charged defect's images, as Kumagai and Oba's point charges (Phys. Rev. B 89, 195205) in the crystal's calculated static permittivity. Bader charges are from critic2, with the smooth valence density summed in the whole density's basins, so they can differ from all-electron ones. The warm-ups start from neutral atoms' density, which in a charged cell draws a harmless warning from VASP's mixer (BRMIX).", "definitions": "A positive shift is to a higher binding energy. It's that between two peaks of one sample, with one Fermi level, in the limit of few defects. A defect that moves the Fermi level also moves all the peaks together, which isn't counted. A charged defect's own potential is counted, with no screening by free carriers or by a nearby defect of the other sign. The initial-state part is from the Kohn–Sham core level in the ground state, and the screening part is the rest, which is negative where the electrons screen the hole better than at the reference. The final state is the one that an SCF with a closed shell reached, and there are no satellites, widths or intensities. Few atoms lie beside a dilute defect, so a shift doesn't show that its peak could be seen. A small v is a vacancy.", "lab_check": "This method missed its lab check, whose mark was a mean miss of 25%. On 36 shifts of a host's atom with one or two known bonds changed, r²SCAN's mean miss was 0.63 eV, or 56% of the measured shifts' mean size (59% in HSE06 and 52% in PBEsol). Of the 34 that were measured at 0.3 eV or more, it gave 33 the right sign and 1 almost no shift, but it gave the smaller shift of Si–H in silicon the wrong sign. All are lines of O, C, Si, Ge or As, so no metal's line was checked, and none was measured at a lone defect in a bulk crystal. They are of the same bond at a surface, at an interface or in a film, where its strain, screening and charge differ. Our shift was too large in 13 of the 14 where our defect was charged (mostly O–H), and too small in 15 of the 22 where it was neutral. On 6 shifts between two forms of a guest, mostly in heavily doped or implanted samples, r²SCAN's mean miss was 2.55 eV (89%), with every sign right. Most of that miss is from two shifts in SiO₂ between forms of opposite charge, which it made about 2.5 times too large.", "known_error": "In our tests in r²SCAN, a cell about twice as large moved 35 shifts at 16 charged defects by a mean 0.02 eV (1.5% of their mean size) and at most 0.08, and 12 shifts at 6 neutral ones by a mean 0.04 eV (6%) and at most 0.15, at a deep defect in silicon. A cutoff of 600 eV with harder PAW files for the light elements moved 20 shifts by a mean 0.01 eV (0.7%). Like atoms' core levels in the perfect cells differ by up to 0.04 eV, and mostly by under 0.01, so a shift of under 0.1 eV means little. Searching 61 defects again, with three times the random moves, found a lower state at 7 of their 183 stable charges (4%).", "notes": ["In our tests on a few gas molecules, the frozen core of this PAW file for S made S 2p shifts about 6% larger than all-electron ΔSCF's in PySCF."], "lines": [{"line": "S 2p", "atom": "S1", "which": "the defect's own S", "neighbours_in_r²SCAN": "1 S at 2.06 Å and 3 Ga at 2.27 to 2.60 Å", "Bader_charge_in_r²SCAN_e": -0.52, "against": "the line of S_O(0) in the same crystal", "shift_eV": {"r²SCAN": 2.47, "HSE06": 2.56, "PBEsol": 2.28}, "agreement_between_methods": "The three methods agree on the sign. They span 0.28 eV, or 11% of their mean size.", "parts_in_r²SCAN_eV": {"initial_state": 2.57, "screening": -0.1}, "alignment_and_images_included_in_r²SCAN_eV": 0.66, "reference_sites_in_r²SCAN": [{"neighbours": "3 Ga at 2.18 to 2.28 Å", "Bader_charge_e": -0.97}]}, {"line": "Ga 2p", "atom": "Ga3", "which": "the Ga whose bonds the defect changes most, or one of several such, which is on or near a site of its own, 2.3 Å from the nearest part of the defect", "neighbours_in_r²SCAN": "3 O at 1.80 to 1.83 Å and 1 S at 2.27 Å", "Bader_charge_in_r²SCAN_e": 1.81, "against": "the line of Ga on the same kind of site in the perfect crystal", "shift_eV": {"r²SCAN": 0.97, "HSE06": 0.98, "PBEsol": 0.9}, "shift_from_the_mean_line_of_all_its_sites_eV": {"r²SCAN": 1.01, "HSE06": 1.02, "PBEsol": 0.97}, "agreement_between_methods": "The three methods agree on the sign. They span 0.08 eV, or 8% of their mean size.", "parts_in_r²SCAN_eV": {"initial_state": 1.23, "screening": -0.26}, "alignment_and_images_included_in_r²SCAN_eV": 0.72, "reference_sites_in_r²SCAN": [{"is_this_atom's": true, "share": 0.5, "neighbours": "4 O at 1.84 to 1.87 Å", "Bader_charge_e": 1.91, "shift_from_the_mean_eV": 0.04}, {"share": 0.5, "neighbours": "6 O at 1.94 to 2.08 Å", "Bader_charge_e": 2.0, "shift_from_the_mean_eV": -0.04}]}, {"line": "O 1s", "atom": "O14", "which": "of the O at and around the defect, the one with the largest initial-state shift, which is on or near a site of its own, 3.0 Å from the nearest part of the defect", "neighbours_in_r²SCAN": "4 Ga at 1.90 to 2.09 Å", "Bader_charge_in_r²SCAN_e": -1.29, "against": "the line of O on the same kind of site in the perfect crystal", "shift_eV": {"r²SCAN": 0.78, "HSE06": 0.8, "PBEsol": 0.76}, "shift_from_the_mean_line_of_all_its_sites_eV": {"r²SCAN": 0.89, "HSE06": 0.9, "PBEsol": 0.87}, "agreement_between_methods": "The three methods agree on the sign. They span 0.04 eV, or 5% of their mean size.", "parts_in_r²SCAN_eV": {"initial_state": 0.93, "screening": -0.15}, "alignment_and_images_included_in_r²SCAN_eV": 0.7, "reference_sites_in_r²SCAN": [{"is_this_atom's": true, "share": 0.33, "neighbours": "4 Ga at 1.87 to 2.08 Å", "Bader_charge_e": -1.31, "shift_from_the_mean_eV": 0.1}, {"share": 0.33, "neighbours": "3 Ga at 1.84 to 1.94 Å", "Bader_charge_e": -1.3, "shift_from_the_mean_eV": 0.12}, {"share": 0.33, "neighbours": "3 Ga at 1.84 to 1.94 Å", "Bader_charge_e": -1.3, "shift_from_the_mean_eV": -0.22}]}], "structure_in_r²SCAN": {"shape": "One S lies 0.54 Å from a 3-fold site of O, with 1 S at 2.06 Å, 3 Ga at 2.27 to 2.60 Å and 2 O at 2.90 to 2.91 Å. One S lies 0.54 Å from a 3-fold site of O, with 1 S at 2.06 Å, 3 Ga at 2.27 to 2.60 Å and 2 O at 2.90 to 2.91 Å. Those two atoms are 2.06 Å apart. The site of O that holds S is of kind 3 of 3, which has 3 Ga at 1.84 to 1.94 Å in the perfect crystal. The site of O that holds S is of kind 3 of 3, which has 3 Ga at 1.84 to 1.94 Å in the perfect crystal.", "largest_force_eV_per_Å": 0.03, "triplet_above_the_closed_shell_at_this_structure_and_k_point_eV": 2.29, "nearest_and_most_shifted_atoms": {"columns": "atom, x, y and z (Å from the defect's middle), Bader charge (e), and initial-state shift (eV; Ga 2p, O 1s and S 2p) from its own site in the perfect crystal, or for one of the defect's own atoms from its reference", "rows": ["S1 -0.791 0.574 0.319 -0.52 +2.57", "S2 0.791 -0.574 -0.318 -0.52 +2.57", "Ga3 1.862 -0.734 1.674 +1.81 +1.23", "Ga4 -1.861 0.735 -1.674 +1.81 +1.23", "Ga5 -1.634 -0.926 1.935 +1.92 +1.01", "Ga6 1.635 0.928 -1.933 +1.92 +1.00", "Ga7 1.568 -2.429 -1.973 +1.94 +1.12", "Ga8 -1.570 2.428 1.974 +1.94 +1.12", "O9 1.269 2.364 -0.659 -1.29 +0.53", "O10 -1.270 -2.363 0.660 -1.29 +0.53", "O11 0.310 -0.782 2.651 -1.30 +0.76", "O12 -0.310 0.783 -2.651 -1.30 +0.76", "O13 1.731 -0.774 -3.147 -1.29 +0.92", "O14 -1.732 0.774 3.148 -1.29 +0.93", "O15 0.340 2.304 2.486 -1.30 +0.66", "O16 -0.341 -2.303 -2.486 -1.30 +0.65"]}, "references": {"S_O(0)": "One S lies 0.43 Å from a 3-fold site of O, with 3 Ga at 2.18 to 2.28 Å. The site of O that holds S is of kind 3 of 3, which has 3 Ga at 1.84 to 1.94 Å in the perfect crystal."}, "primitive_cell_Å": ["0.0000 3.0398 0.0000", "-1.3888 0.0000 5.6410", "6.1283 -1.5199 0.0022"], "supercell_matrix": [[-2, -2, -1], [-4, 1, 0], [1, -1, -2]], "nearest_image_Å": 12.6}, "run_times": ["r²SCAN relaxation in VASP, with core levels and a triplet's single point, 2 runs (170 atoms): 1,319 to 2,018 s each on 16 vCPUs (AMD EPYC).", "r²SCAN relaxation of the perfect cell in VASP, with core levels (170 atoms): 1,010 s on 16 vCPUs (AMD EPYC).", "r²SCAN single point in VASP, and its Bader charges in critic2, 3 runs (170 atoms): 517 to 614 s each on 16 vCPUs (AMD EPYC).", "r²SCAN single points without a core hole and with each, in VASP, from a semilocal warm-up, 4 runs (170 atoms): 945 to 2,180 s each on 16 vCPUs (AMD EPYC, Intel Xeon).", "HSE06 single point without a core hole, in VASP, from a semilocal warm-up, 3 runs (170 atoms): 2,316 to 3,185 s each on 16 vCPUs (AMD EPYC).", "HSE06 single point with a core hole, in VASP, from a semilocal warm-up, 9 runs (170 atoms): 2,048 to 3,255 s each on 16 vCPUs (AMD EPYC, Intel Xeon).", "PBEsol single points without a core hole and with each, in VASP, from a semilocal warm-up, 4 runs (170 atoms): 679 to 1,012 s each on 16 vCPUs (AMD EPYC, Intel Xeon).", "PBEsol single point without a core hole, in VASP, from a semilocal warm-up (170 atoms): 371 s on 16 vCPUs (AMD EPYC)."]}